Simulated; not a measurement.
{"material": "amorphous Hf₈₅Si₁₀Ta₅ oxide", "family": "amorphous high-κ oxides", "design": {"base": "Hf", "second": "Ta", "second_percent": 5, "third": "Si", "third_percent": 10, "fourth": null, "fourth_percent": 0, "nitrogen": 0}, "nominal_atomic_percent": {"Hf": 28.1, "O": 66.94, "Si": 3.31, "Ta": 1.65}, "method": "The learned potential PET-MAD-S 1.6 cooled 6 melts of about 100 atoms (starting temperature 4100 to 4400 K) at 91 to 97 K/ps, with its pressure corrected to DFT's, to 45% of their starting temperature, and then to 300 K in a few ps. r²SCAN+rVV10 then relaxed each glass's atoms and volume at 0 K. Springs kept the hot anions from pairing. So fast a quench leaves more disorder than a real glass has, and the composition may really crystallise or unmix. VASP then calculated the cells in r²SCAN+rVV10 at one k-point, without spin. A cell counts as relaxed if no force is over 0.15 eV/Å. A learned potential proposes how the ions follow a strain or a field, and directions in which it slides are pinned. That can leave one cell's modulus a fifth too high. The moduli are Voigt's averages, an upper bound. Neighbours are counted within 1.32 times the cation's usual distance to its three nearest anions, and their means are over the cations. The mean bond length averages each kind of bond's median. The formation energy is from the elements' crystals and molecules, whose runs had their own cutoff and k-meshes, with no correction. The electrons' responses are plain r²SCAN's. The spectrum is of independent electrons on a finer mesh, with the empty bands raised by HSE06's shift. Tauc's line is fitted where α is 30,000 to 200,000 per cm, and no gap is given where it ends well below the cells' lowest transitions. The index is at 633 nm, from ε∞ in a finite field, with that spectrum's dispersion.", "check_against_measurements": {"summary": "Against measurements on dense films and bulk glasses of oxides and oxynitrides, this method's mean error, and its root-mean-square error in a change, were: density 1% low and 5% (45 cases); Young's modulus 18% low and 21% (29 cases); index 1% high and 3% (34 cases); dielectric constant κ 3% low and 37% (76 cases); Tauc gap 13% low and 23% (31 cases, and 1 with no value). Over amorphous materials of all sorts, they were 1% high and 2% for 50 bond lengths, and 1% high and 13% for 53 coordination numbers. No formation energy or thermal conductivity was compared.", "properties": {"density": {"bar": "met", "least_change_taken_as_resolved": "12%"}, "Young's modulus": {"bar": "missed, with an error in a change of 21% (23% among films), against a bar of 11% and 64% for predicting no change", "least_change_taken_as_resolved": "26%"}, "refractive index": {"bar": "missed, with an error in a change of 4.1% among films, against a bar of 3.5% and 19% for predicting no change", "least_change_taken_as_resolved": "7%"}, "dielectric constant κ": {"bar": "missed, with an error in a change of 37% (45% among films), against a bar of 15% and 90% for predicting no change", "least_change_taken_as_resolved": "57%"}, "Tauc gap": {"bar": "missed, with an error in a change of 23%, against a bar of 9% and 39% for predicting no change", "least_change_taken_as_resolved": "26%"}, "mean bond length": {"bar": "missed, with an error in a change of 2.7% among films, against a bar of 2% and 22% for predicting no change", "least_change_taken_as_resolved": "4%"}, "mean coordination number": {"bar": "missed, with an error in a change of 13% (15% among films), against a bar of 10% and 69% for predicting no change", "least_change_taken_as_resolved": "17%"}}}, "density_g_per_cm3": {"mean": 8.908, "standard_error": 0.104, "cells": 6}, "youngs_modulus_gpa": {"mean": 152.474, "standard_error": 5.934, "cells": 6}, "refractive_index": {"mean": 2.079, "standard_error": 0.007, "cells": 4}, "static_dielectric_constant": {"mean": 18.69, "standard_error": 0.38, "cells": 4}, "tauc_gap_ev": {"mean": 5.335, "standard_error": 0.037, "cells": 4}, "mean_coordination": {"mean": 6.217, "standard_error": 0.071, "cells": 6}, "mean_bond_length_angstrom": {"mean": 2.071, "standard_error": 0.004, "cells": 6}, "formation_energy_ev_per_atom": {"mean": -3.613, "standard_error": 0.009, "cells": 6}, "reuss_lower_bound_on_youngs_modulus_gpa": 142.459, "neighbours": {"Hf": {"O": {"number": 6.47, "median_distance_angstrom": 2.108}}, "O": {"Hf": {"number": 2.711, "median_distance_angstrom": 2.108}, "Si": {"number": 0.207, "median_distance_angstrom": 1.644}, "Ta": {"number": 0.152, "median_distance_angstrom": 1.995}}, "Si": {"O": {"number": 4.15, "median_distance_angstrom": 1.644}}, "Ta": {"O": {"number": 6.1, "median_distance_angstrom": 1.995}}}, "spectrum": {"note": "Near and below the gap it includes the defect states that so fast a quench leaves.", "photon_energy_ev": [4.3, 4.8, 5.3, 5.8, 6.3, 6.8, 7.3, 7.8, 8.3], "epsilon_2": [0.0, 0.002, 0.032, 0.278, 1.011, 2.203, 3.644, 4.65, 5.047]}, "notes_on_the_results": {"remarks": ["HSE06's highest filled and lowest empty levels at Γ, which may be a defect's, lie 5.34, 4.75, 5.02, 5.16 eV apart in the cells. It puts the six levels on each side of the gap 1.11 eV further apart, on average, than r²SCAN does.", "Tauc's line is fitted to the cells' mean r²SCAN spectrum of independent electrons, raised by that much, where α is 30,000 to 200,000 cm⁻¹. α first reaches 10,000 cm⁻¹ at 5.50 eV and 100,000 cm⁻¹ at 6.25 eV.", "The cells' own indices are 2.080, 2.097, 2.075, 2.065, and those cells' mean density is 9.056 g/cm³."]}, "run_times": ["melt and quench on the learned potential PET-MAD-S 1.6 (with VASP's single points, to correct its pressure), 6 runs (99 to 100 atoms): 6,489 to 6,688 s each on 4 vCPUs (AMD EPYC).", "r²SCAN+rVV10 relaxation in VASP, 6 runs (99 to 100 atoms): 471 to 2,889 s each on 16 vCPUs (AMD EPYC).", "r²SCAN response to a field in VASP, 4 runs (99 to 100 atoms): 1,111 to 1,826 s each on 16 vCPUs (AMD EPYC, Intel Xeon).", "r²SCAN+rVV10 force constants in VASP, 4 runs (99 to 100 atoms): 409 to 1,007 s each on 16 vCPUs (AMD EPYC).", "r²SCAN+rVV10 elastic constants in VASP, 6 runs (99 to 100 atoms): 757 to 1,547 s each on 16 vCPUs (AMD EPYC, Intel Xeon).", "HSE06 levels in VASP, 4 runs (99 to 100 atoms): 215 to 347 s each on 16 vCPUs (AMD EPYC).", "r²SCAN optical spectrum in VASP, 4 runs (99 to 100 atoms): 561 to 841 s each on 16 vCPUs (AMD EPYC)."]}